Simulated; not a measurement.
{"series": "CuCl* + Al* → AlCl* + Cu*, on the clean faces of conductors", "what_changes": "the face", "about": "These values are gathered from the members' own records, and the series may have further members that aren't given here. A pair of members is compared in the methods that have both. The methods disagree on it if two put it in opposite orders, each by more than any stated margin, and it's otherwise too close to tell if one is within that margin. Signs are counted likewise. A percentage is null where the mean size is within the margin. Agreement between methods doesn't show that they're right.", "quantities": [{"quantity": "the reaction's energy, in eV", "methods_and_checks": ["Plane-wave PAW DFT. rev-vdW-DF2 made the structures and vibrations, from starts that learned potentials proposed, and r²SCAN+rVV10, optB88-vdW and RPBE are single points on those structures. optB88-vdW is close kin to rev-vdW-DF2, so their agreement shows little, and RPBE has no dispersion, so it binds large fragments too weakly. A star marks what is adsorbed. Each fragment is alone in its cell on a clean face, where a film that grows is crowded and rough. Energies are electronic, with no zero-point energy unless they say so. Against 9 binding energies of H, O and small molecules on Ru, Rh and Ir, derived from measurements, the mean absolute error was 0.33 eV (29% of the mean size) in rev-vdW-DF2, 0.49 (43%) in r²SCAN+rVV10, 0.33 (29%) in optB88-vdW and 0.29 (25%) in RPBE. In rev-vdW-DF2, all of them were too strong. RPBE's error is mostly that of NH₃ and two alkanes, which it binds too weakly or not at all. In rev-vdW-DF2, 7 differences between them of over 0.2 eV (0.61 on average) were 25% off, and 100% had the right sign. So rev-vdW-DF2 missed our pass mark (0.2 eV and 25%, with differences under 50% off and 85% right in sign). Trends between faces are barely tested. No measured case had a halogen, a precursor or a large ligand, or was on Mo or a compound. In all 26 whole reactions that were checked against tabulated enthalpies (of metal halides, carbonyls and RuO₄), all four methods put the way from the gaseous precursor to the film too far uphill, by a mean 1.6 to 1.9 eV a molecule (47% to 57% of the mean size). Their spread doesn't show this error, and how it's shared among the steps is unknown."], "members": [{"member": "Cu(111)", "rev-vdW-DF2": -0.81, "r²SCAN+rVV10": -0.77, "optB88-vdW": -0.82, "RPBE": -1.17}, {"member": "η₂-CuAl(001)", "rev-vdW-DF2": 0.32, "r²SCAN+rVV10": 0.48, "optB88-vdW": 0.3, "RPBE": 0.37}, {"member": "θ-CuAl₂(001)", "note": "Cu* moves distant atoms of the slab by up to 0.63 Å, so its energy may include a change of the face itself.", "rev-vdW-DF2": 0.27, "r²SCAN+rVV10": 0.19, "optB88-vdW": 0.24, "RPBE": 0.39}, {"member": "θ-CuAl₂(101)", "rev-vdW-DF2": -0.14, "r²SCAN+rVV10": -0.05, "optB88-vdW": -0.18, "RPBE": -0.36}]}, {"quantity": "the barrier, as the rise from the reactants to the highest of them, the top and the products, in eV"}]}